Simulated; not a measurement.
{"formula": "Rh2Ga3", "space_group": "P-3m1", "property": "Bader charges", "method": {"name": "r²SCAN, with Bader's analysis of the density", "program": "our DFT code", "known_error": "In our tests on over 100 crystals, our DFT code's and VASP's mean charges of an element differed by 0.01 e in the median, and by about 0.3 e at most, in perchlorates, where our DFT code's match a calculation with all the electrons."}, "notes": ["A Bader charge is not an oxidation state: in a salt it's usually smaller, and in an alloy it also counts how the atoms share the space.", "Our own script averages the atoms' charges, and gives any maximum of the density on a bond between two like atoms of a non-metal or metalloid to those atoms.", "Electrons between the atoms, as in an electride, count as an atom's unless the density has a maximum there."], "values": {"mean_charges_e": {"Rh": -0.82, "Ga": 0.54}, "mean_basin_volumes_Å3": {"Rh": 18.0, "Ga": 13.7}}, "structure": {"cell": {"a": 4.163, "c": 5.137}, "sites": [["Rh", "2d", "1/3", "2/3", 0.1535], ["Ga", "1a", 0, 0, 0], ["Ga", "2d", "1/3", "2/3", 0.6396]], "relaxed_in": "r²SCAN", "starting_structure": "a calculated one from the Alexandria database"}, "ground_state": {"method": "r²SCAN", "program": "our DFT code", "energy_above_hull_meV_per_atom": 73, "magnetic_order": "none"}, "run_times": {"this_property": ["Our DFT code, r²SCAN single point with Bader charges (5 atoms, 1,152 k-points): 14 s on 4 vCPUs (AMD EPYC)."]}}